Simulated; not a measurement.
{"formula": "Ca3Ga4Ge6", "space_group": "C2/m", "property": "electric field gradients and quadrupole couplings", "method": {"name": "r²SCAN", "program": "dft", "known_error": "In our tests on 74 crystals, 83 quadrupole couplings of various elements lay typically 10% from the measured ones, and within 25% four times in five, though small ones can be far off."}, "notes": ["The gradients are for atoms at rest. Vzz is the tensor's principal value of largest size. A coupling is the size of eQVzz/h, for the isotope's tabulated quadrupole moment Q (Stone, IAEA, INDC(NDS)-0833, 2021). A site's number counts its element's sites in the structure's order."], "structure": {"cell": {"a": 23.963, "b": 4.246, "c": 10.88, "beta": 91.22}, "sites": [["Ca", "4i", 0.0238, 0, 0.3365], ["Ca", "4i", 0.1431, 0, 0.6051], ["Ca", "4i", 0.3223, 0, 0.9585], ["Ga", "4i", 0.078, 0, 0.0857], ["Ga", "4i", 0.2582, 0, 0.2442], ["Ga", "4i", 0.3615, 0, 0.6182], ["Ga", "4i", 0.4352, 0, 0.2258], ["Ge", "4i", 0.1061, 0, 0.8651], ["Ge", "4i", 0.1517, 0, 0.2605], ["Ge", "4i", 0.2094, 0, 0.8543], ["Ge", "4i", 0.2745, 0, 0.4724], ["Ge", "4i", 0.4479, 0, 0.4638], ["Ge", "4i", 0.4761, 0, 0.8975]], "relaxed_in": "r²SCAN", "starting_structure": "a guess, made by putting other elements into another crystal's structure, and relaxing or resizing it with learned potentials"}, "values": {"sites": {"Ca1": {"Vzz_1e21_V_per_m2": -1.1, "asymmetry": 0.39, "isotope": "43Ca", "quadrupole_coupling_size_MHz": 1.09, "highest_NQR_line_MHz": 0.229}, "Ca2": {"Vzz_1e21_V_per_m2": -1.07, "asymmetry": 0.27, "isotope": "43Ca", "quadrupole_coupling_size_MHz": 1.05, "highest_NQR_line_MHz": 0.224}, "Ca3": {"Vzz_1e21_V_per_m2": 1.07, "asymmetry": 0.09, "isotope": "43Ca", "quadrupole_coupling_size_MHz": 1.05, "highest_NQR_line_MHz": 0.226}, "Ga1": {"Vzz_1e21_V_per_m2": 2.77, "asymmetry": 0.34, "Vzz_axis": "towards a neighbouring Ge", "isotope": "69Ga", "quadrupole_coupling_size_MHz": 11.4, "highest_NQR_line_MHz": 5.83}, "Ga2": {"Vzz_1e21_V_per_m2": 2.53, "asymmetry": 0.55, "Vzz_axis": "at 62° to its shortest bond (to Ge)", "isotope": "69Ga", "quadrupole_coupling_size_MHz": 10.5, "highest_NQR_line_MHz": 5.5}, "Ga3": {"Vzz_1e21_V_per_m2": 5.88, "asymmetry": 0.71, "Vzz_axis": "at 72° to its shortest bond (to Ge)", "isotope": "69Ga", "quadrupole_coupling_size_MHz": 24.3, "highest_NQR_line_MHz": 13.1}, "Ga4": {"Vzz_1e21_V_per_m2": 3.18, "asymmetry": 0.54, "Vzz_axis": "towards a neighbouring Ge", "isotope": "69Ga", "quadrupole_coupling_size_MHz": 13.2, "highest_NQR_line_MHz": 6.89}, "Ge1": {"Vzz_1e21_V_per_m2": 4.03, "asymmetry": 0.72, "isotope": "73Ge", "quadrupole_coupling_size_MHz": 19.1, "highest_NQR_line_MHz": 3.05}, "Ge2": {"Vzz_1e21_V_per_m2": -2.41, "asymmetry": 0.19, "isotope": "73Ge", "quadrupole_coupling_size_MHz": 11.4, "highest_NQR_line_MHz": 1.9}, "Ge3": {"Vzz_1e21_V_per_m2": -9.92, "asymmetry": 0.44, "isotope": "73Ge", "quadrupole_coupling_size_MHz": 47.0, "highest_NQR_line_MHz": 7.71}, "Ge4": {"Vzz_1e21_V_per_m2": -4.37, "asymmetry": 0.62, "isotope": "73Ge", "quadrupole_coupling_size_MHz": 20.7, "highest_NQR_line_MHz": 3.34}, "Ge5": {"Vzz_1e21_V_per_m2": -13.1, "asymmetry": 0.62, "isotope": "73Ge", "quadrupole_coupling_size_MHz": 62.0, "highest_NQR_line_MHz": 10.0}, "Ge6": {"Vzz_1e21_V_per_m2": -2.74, "asymmetry": 0.26, "isotope": "73Ge", "quadrupole_coupling_size_MHz": 13.0, "highest_NQR_line_MHz": 2.15}}}, "ground_state": {"method": "r²SCAN", "program": "dft", "energy_above_hull_meV_per_atom": 1, "magnetic_order": "none"}, "notes_on_the_results": {"notes": ["By Löwdin's projections, Ga1's p orbital along the axis of Vzz holds 0.67 electrons, and the two across it 0.76 each on average; Ga3's p orbital along the axis of Vzz holds 0.62 electrons, and the two across it 0.73 each on average; Ga4's p orbital along the axis of Vzz holds 0.66 electrons, and the two across it 0.74 each on average. These counts move charge from anions to cations, so they compare only between sites with like neighbours, and to about 0.03 electron. In our tests an imbalance of under 0.2 electron followed the gradient poorly.", "At Ca1, Ca2, Ca3, Ge1, Ge2, Ge3, Ge4, Ge5 and Ge6, a coarser mesh of k-points may change the gradient by up to a quarter, or by 0.04 × 10²¹ V/m² where it is small."]}, "run_times": {"this_property": ["r²SCAN single point with electric field gradients, 2 runs (26 atoms): 22 s (120 k-points) and 35 s (192 k-points) on 16 vCPUs (AMD EPYC).", "r²SCAN single point (26 atoms, 192 k-points): 79 s on 16 vCPUs (Intel Xeon).", "Together these used 36 vCPU-minutes."]}}